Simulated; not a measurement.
{"formula": "Ti3TaAl2", "space_group": "P-3m1", "property": "surface energy and work function", "of": {"face": "(0 0 0 1)", "termination": "half a plane of Ti, with Al at 1.30 Å beneath it as cut"}, "method": {"name": "r²SCAN on a slab", "program": "dft", "known_error": "In our r²SCAN tests, work functions were 0.2 eV too low on average and up to 0.7 (37 faces of 16 crystals), and five elements' mean surface energies within 21% of measurement; compounds' are untested."}, "notes": ["The surface stress is rough: in our test on one face of a metal, it went from 0.8 to 1.9 N/m with the mesh and the thickness.", "The cut leaves half of one plane on each side, and a face that ends in a whole plane can have very different values.", "The cut breaks 27.7 Ti–Al (2.77 to 2.94 Å), 16.6 Ti–Ti (3.02 Å) and 5.5 Ti–Ta (2.74 Å) bonds per nm², for the two new faces together.", "The slab is bare and stoichiometric. A learned potential (PET-OMat) chose its cut and starting positions, from which r²SCAN relaxed it. A reconstruction may have been missed, and no other thickness was tried.", "The values leave out spin–orbit coupling."], "structure": {"cell": {"a": 4.566, "c": 5.474}, "sites": [["Ti", "1a", 0, 0, 0], ["Ti", "2d", "1/3", "2/3", 0.2686], ["Ta", "1b", 0, 0, 0.5], ["Al", "2d", "1/3", "2/3", 0.7626]], "relaxed_in": "r²SCAN", "starting_structure": "a guess, made by putting other elements into another crystal's structure, and relaxing or resizing it with learned potentials", "slab": {"atoms": 36, "thickness_A": 16.4, "surface_cell": {"a": 4.57, "b": 7.91, "gamma": 90.0}}}, "values": {"surface_energy_J_per_m2": 2.27, "work_function_eV": 3.34, "tensile_surface_stress_averaged_over_directions_N_per_m": 0.9, "outer_atoms_move_out_from_slab_middle_A": {"Ti": -0.19}}, "ground_state": {"method": "r²SCAN", "program": "dft", "energy_above_hull_meV_per_atom": 5, "magnetic_order": "none"}, "notes_on_the_results": {"notes": ["Another cut of this face gives 2.14 J/m², as the mean of its two sides."]}, "run_times": {"this_property": ["The learned potential PET-OMat, first guess at the structure, which DFT may not use (6 atoms): 9 s on 4 vCPUs (Intel Xeon).", "The learned potential PET-OMat, screening and relaxations of candidate slabs, 3 runs (at most 112 atoms): from 24 s (1 face) to 2.4 min (12 faces) on 16 vCPUs (AMD EPYC), summing to 3.3 min.", "r²SCAN relaxation in a fixed cell, 4 runs (cell with vacuum): from 16 s (18 atoms, 64 k-points, 5 steps) to 58 s (36 atoms, 40 k-points, 6 steps) on 16 vCPUs (Intel Xeon), summing to 2.8 min.", "r²SCAN single point, 5 runs: from 18 s (18 atoms, 144 k-points, cell with vacuum) to 49 s (36 atoms, 84 k-points, cell with vacuum) on 16 vCPUs (Intel Xeon), summing to 2.9 min.", "r²SCAN single point, 3 runs (6 atoms): from 17 s (12×12×12 k-mesh) to 70 s (2,040 k-points) on 4 vCPUs (Intel Xeon), summing to 2.6 min.", "Together these used 2.6 vCPU-hours.", "These runs were for 4 cuts of its faces together."]}}